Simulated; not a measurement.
{"formula": "La4AuTe2Se", "space_group": "P2/m", "property": "electric field gradients and quadrupole couplings", "method": {"name": "r²SCAN+rVV10", "program": "dft", "known_error": "These runs use's own PAW data, which differ from the ground state's."}, "notes": ["The gradients are for atoms at rest. Vzz is the tensor's principal value of largest size. A coupling is the size of eQVzz/h, for the isotope's tabulated quadrupole moment Q (Stone, IAEA, INDC(NDS)-0833, 2021). A site's number counts its element's sites in the structure's order.", "Spin–orbit coupling is left out, which can move the gradients at and beside Au and Te. In our tests it moved some heavy elements' by next to nothing, and Bi's in Bi₂Se₃ by over half."], "structure": {"cell": {"a": 7.786, "b": 4.35, "c": 7.861, "beta": 108.88}, "sites": [["La", "2m", 0.2585, 0, 0.7668], ["La", "2n", 0.2372, 0.5, 0.2276], ["Au", "1a", 0, 0, 0], ["Te", "1f", 0, 0.5, 0.5], ["Te", "1g", 0.5, 0, 0.5], ["Se", "1e", 0.5, 0.5, 0]], "relaxed_in": "r²SCAN+rVV10", "starting_structure": "a calculated one from the Alexandria database"}, "values": {"sites": {"La1": {"Vzz_1e21_V_per_m2": -4.23, "asymmetry": 0.41, "isotope": "139La", "quadrupole_coupling_size_MHz": 21.0, "highest_NQR_line_MHz": 4.43}, "La2": {"Vzz_1e21_V_per_m2": -1.98, "asymmetry": 0.3, "isotope": "139La", "quadrupole_coupling_size_MHz": 9.86, "highest_NQR_line_MHz": 2.09}, "Au": {"Vzz_1e21_V_per_m2": -27.0, "asymmetry": 0.77, "Vzz_axis": "towards a neighbouring La", "isotope": "197Au", "quadrupole_coupling_size_MHz": 358, "highest_NQR_line_MHz": 196}, "Te1": {"Vzz_1e21_V_per_m2": 2.46, "asymmetry": 0.03}, "Te2": {"Vzz_1e21_V_per_m2": 2.32, "asymmetry": 0.73}, "Se": {"Vzz_1e21_V_per_m2": 1.2, "asymmetry": 0.68}}}, "ground_state": {"method": "r²SCAN+rVV10", "program": "dft", "energy_above_hull_meV_per_atom": 23, "magnetic_order": "none"}, "notes_on_the_results": {"notes": ["By Löwdin's projections in the DFT code, Au's d orbitals hold 9.52 electrons, and dxy + dx²−y² − (dxz + dyz)/2 − dz² is −0.01, with z along the axis of Vzz. These counts move charge from anions to cations, so they compare only between sites with like neighbours, and to about 0.03 electron. A positive imbalance makes Vzz more positive, but uneven p orbitals, which aren't counted, often outweigh it.", "The gradient at Au is less sure than the known error says. Those of linear gold(I) were 11 to 38% too small, and those of square-planar gold(III) up to 1.9 mm/s off, most of all where the measured one is near zero.", "At La1, La2, Te1, Te2 and Se, a coarser mesh of k-points may change the gradient by up to a quarter, or by 0.04 × 10²¹ V/m² where it is small."]}, "run_times": {"this_property": ["r²SCAN+rVV10 single point with electric field gradients (8 atoms, 1,620 k-points): 1.8 min on 16 vCPUs (Intel Xeon).", "r²SCAN+rVV10 single point with electric field gradients on a coarser k-mesh as a check (8 atoms, 768 k-points): 2.5 min on 4 vCPUs (Intel Xeon).", "r²SCAN+rVV10 single point (8 atoms, 336 k-points): 23 s on 16 vCPUs (AMD EPYC).", "Together these used 45 vCPU-minutes."]}}